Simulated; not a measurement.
{"formula": "Mg3ZnO4", "space_group": "Cm", "property": "core-level binding energy in X-ray photoemission", "of": {"line": "O 1s"}, "method": {"name": "HSE06 without the valence electrons' spin–orbit coupling, with a core electron taken out of one atom in a supercell of 64 atoms, and the valence electrons relaxed (ΔSCF)", "program": "dft", "known_error": "In our tests without moments, this calculation in HSE06 missed 25 measured lines of B to Ti by 0.45 eV on average, mostly on the low side."}, "notes": ["The hole leaves the supercell charged. The DFT code adds 0.72 eV for its periodic images, with the electrons' permittivity of 3.1 that it gives in r²SCAN.", "Counted from the valence band's top, an energy tells as much of that top as of the atom's charge, and a spectrum that is counted from the Fermi level would lie higher.", "The sites of O are numbered as the structure lists them, and a value without a site is the mean over its atoms.", "The energies are the calculation's own, with no measured line to set their scale. In the supercell, the DFT code's search for a lower state of the electrons was off. Satellites, vibrations and surfaces are left out.", "The remaining notes are on the crystal's structure and ground state.", "The gap in r²SCAN is typically 20 to 30% too narrow, by our tests."], "caution": "The crystal's structure or ground state is in some doubt; see the notes after the results.", "values": {"binding_energy_from_the_valence_band_top_eV": 526.67, "binding_energy_from_the_valence_band_top_by_site_eV": {"O1": 526.63, "O2": 526.71, "O3": 526.66, "O4": 526.68}, "counted_from": "the valence band's top"}, "structure": {"cell": {"a": 11.656, "b": 3.274, "c": 5.655, "beta": 119}, "sites": [["Mg", "2a", 0, 0, 0], ["Mg", "2a", 0.2488, 0, 0.915], ["Mg", "2a", 0.498, 0, 0.5028], ["Zn", "2a", 0.7461, 0, 0.4172], ["O", "2a", 0.0554, 0, 0.723], ["O", "2a", 0.3032, 0, 0.3046], ["O", "2a", 0.5503, 0, 0.2197], ["O", "2a", 0.8053, 0, 0.8086]], "relaxed_in": "r²SCAN", "starting_structure": "an ordered model of a disordered alloy, made by putting other elements into a structure from the Materials Project or the Crystallography Open Database and relaxing it with the learned potential PET-OMat"}, "ground_state": {"method": "r²SCAN", "program": "dft", "energy_above_hull_meV_per_atom": 82, "magnetic_order": "none"}, "notes_on_the_results": {"notes": ["The same calculation in plain r²SCAN gives a mean of 528.25 eV. Part of that difference is the core's own, and alike in all of the element's crystals.", "The remaining notes are on the crystal's structure and ground state.", "Another structure of this formula, one from the Materials Project in space group Pm-3m, lies 60 meV per atom below the crystal."]}, "run_times": {"this_property": ["HSE06 single point (8 atoms, 64 k-points): 13 s on 16 vCPUs (AMD EPYC).", "r²SCAN DFPT permittivity and Born charges with their ground state (8 atoms, 96 k-points, further k-points of its own for the field's response): 8 s on 16 vCPUs (AMD EPYC).", "pydefect, image-charge correction: 2 s on 4 vCPUs (AMD EPYC).", "HSE06 ΔSCF core-level binding energy from a ground state and a spin-polarised core-hole run, 4 runs (64 atoms, 8 k-points): 20 to 24 min each on 16 vCPUs (AMD EPYC), summing to 88 min.", "r²SCAN single point (8 atoms, 64 k-points): 4 s on 4 vCPUs (AMD EPYC).", "r²SCAN ΔSCF core-level binding energy from a ground state and a spin-polarised core-hole run, 4 runs (64 atoms, 8 k-points): 51 to 65 s each on 16 vCPUs (AMD EPYC), summing to 3.9 min.", "Together these used 25 vCPU-hours."]}}